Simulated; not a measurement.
{"step": "CH3NCH* → CH2NCH* + H*", "face": "TaSi₂(10-12)", "about": "Part of a network of reactions for the thermal atomic layer deposition of TaSi2 on itself. The slab was cut from the crystal at rev-vdW-DF2's lattice (a = 4.800, c = 6.586 Å), and is 7.6 Å thick, with its lowest 52% of atoms held and Si outermost. In rev-vdW-DF2 it had the lowest surface energy of 24 endings of 6 low-index faces that aren't polar, each in its smallest cell, at chemical potentials midway between those of the film's equilibria with its two neighbouring solids. In rev-vdW-DF2's tests of this slab with Cl, CO and an adatom, a finer k-mesh than the energies' moved an energy of adsorption by up to 0.009 eV (0.6%), a wider cell (where the site was the same) by 0.01 eV (0.7%), and more held layers by 0.06 eV (3.8%), where the percentages are of those energies' mean size.", "method": "Plane-wave PAW DFT in our DFT code. rev-vdW-DF2 made the structures and vibrations, from starts that learned potentials proposed, and r²SCAN+rVV10, optB88-vdW and RPBE are single points on those structures. optB88-vdW is close kin to rev-vdW-DF2, so their agreement shows little, and RPBE has no dispersion, so it binds large fragments too weakly. A star marks what is adsorbed. Each fragment is alone in its cell on a clean face, where a film that grows is crowded and rough. Energies are electronic, with no zero-point energy unless they say so. The slab is Ta27Si60, with its lowest 45 atoms held, in a cell of 1.53 nm² by 25 Å, with a dipole correction. Its k-mesh is 2×2 shifted for structures and 3×3 shifted for energies, which are extrapolated from a Gaussian smearing of 0.2 eV. Each energy had a search for lower electronic states. rev-vdW-DF2's also tested for a magnet, and the other methods have spin only where it found one. Wavenumbers are with the slab held still, so by the reduced mass the stretch of a bond to one of its atoms is too low, by up to about half where that atom is much the lighter. Reactants and products are each at their lowest found, and apart, from runs that aren't among those timed here. Atoms count as bonded within 1.22 times the sum of their covalent radii plus 0.1 Å, and hollows of different stacking aren't told apart.", "search": "The learned potential PET-MAD began 18 scans and 40 guesses with the bonds half made, and refined the lowest, which it also tried at 24 other places. Another learned potential climbed from 32 copies of the lowest tops. DFT tried 2 of the lowest paths, and a lower one may exist. Moves between sites and conformers are taken to be faster than the step. One calculator jumped between all these structures, which is the likely cause of any warning on its trajectory's energy.", "known_errors": ["Against 15 barriers of small molecules on Ru, Rh, Ir and NiAl, derived from measurements (three are those of functionals that match molecular beams, one of them RPBE), the mean absolute error was 0.41 eV (46% of the mean size) in rev-vdW-DF2, 0.50 (55%) in r²SCAN+rVV10, 0.35 (39%) in optB88-vdW and 0.16 (18%) in RPBE. On average rev-vdW-DF2 put the 7 from the gas 0.56 eV (77%) too low, the 5 splittings on the surface 0.29 eV (31%) too low and the 3 recombinations 0.28 eV (22%) too high. In rev-vdW-DF2, 29 differences between them of over 0.2 eV (0.87 on average) were 58% off, and 86% had the right sign. So rev-vdW-DF2 missed our pass mark (0.2 eV and 25%, with differences under 50% off and 85% right in sign). RPBE met it. Trends between faces are barely tested. No measured case had a halogen, a precursor or a large ligand, or was on Mo or a silicide.", "A random 162 steps were searched again on PET-MAD alone, about three times as hard and from another seed. In rev-vdW-DF2 its top was over 0.1 eV lower (about 14% of a typical barrier) in 24, and that much higher in 11. Only 10 of the lower ones were converged saddles that lead to the products, and those were at most 0.5 eV lower.", "As a test of the program alone, VASP made r²SCAN+rVV10 single points on the same structures for 1099 steps of smaller fragments without spin. Its barriers differed from our DFT code's by a mean 0.004 eV (0.6% of their mean size), and by at most 0.03."], "outcome": "The top is a saddle that was converged on DFT's forces, with a negative curvature along its mode. DFT relaxations from its two sides gave the structures before and after it. Those could stop at 0.05 eV/Å, so either may be a shelf and no true minimum.", "top_above_the_reactants_eV": {"rev-vdW-DF2": 1.24, "r²SCAN+rVV10": 1.34, "optB88-vdW": 1.31, "RPBE": 1.34, "range": "0.10 eV, 8% of their mean size (0.10 eV without RPBE)"}, "reaction_energy_eV": {"rev-vdW-DF2": -0.03, "r²SCAN+rVV10": -0.08, "optB88-vdW": -0.05, "RPBE": 0.11, "range": "0.19 eV, of values near zero (0.05 eV without RPBE)", "signs": "differ, but only by RPBE's"}, "rates": {"about": "By transition-state theory, at kT/h over the highest in free energy of the top and the two sides, with no tunnelling, diffusion or count of equivalent paths. Where two fragments meet, a constant is per site, and is to be multiplied by both coverages. The adsorbate's atoms vibrate harmonically on a rigid slab, with imaginary modes and those under 50 cm⁻¹ raised to that, which understates the entropy of what is loosely bound.", "°C": [200, 300, 400], "forward": {"rev-vdW-DF2_zero_point_change_to_the_top_eV": -0.18, "rev-vdW-DF2_prefactor_over_the_top_at_300_°C_per_s": "4.5e+12", "log10_rate_constant_per_s": {"rev-vdW-DF2": [1.3, 3.3, 4.8], "r²SCAN+rVV10": [0.2, 2.4, 4.0], "optB88-vdW": [0.5, 2.7, 4.2], "RPBE": [0.3, 2.5, 4.0], "range": [1.1, 0.9, 0.8], "range_without_RPBE": [1.1, 0.9, 0.8]}}, "backward": {"rev-vdW-DF2_zero_point_change_to_the_top_eV": -0.05, "rev-vdW-DF2_prefactor_over_the_top_at_300_°C_per_s": "1.2e+13", "log10_rate_constant_per_s": {"rev-vdW-DF2": [0.0, 2.4, 4.0], "r²SCAN+rVV10": [-1.6, 1.0, 2.9], "optB88-vdW": [-0.9, 1.6, 3.4], "RPBE": [0.5, 2.8, 4.3], "range": [2.1, 1.8, 1.4], "range_without_RPBE": [1.6, 1.4, 1.1]}}}, "in_rev-vdW-DF2": {"apart": {"CH3NCH*": "C to 1 Si and 1 Ta; N to 1 Si and 1 Ta", "CH2NCH*": "C to 1 Si and 1 Ta; N to 2 Ta; C to 1 Si", "H*": "H to 1 Si and 1 Ta"}, "along_the_path": {"before": {"eV_against_the_top_on_the_structures_mesh": -0.98, "parting_C4–H7_Å": 1.1, "bonded": "C to 1 Si and 1 Ta; N to 1 Si and 1 Ta"}, "top": {"eV_against_the_top_on_the_structures_mesh": 0.0, "parting_C4–H7_Å": 1.6, "bonded": "C to 1 Si and 1 Ta; N to 1 Si and 1 Ta; C to 1 Ta; H to 1 Ta"}, "after": {"eV_against_the_top_on_the_structures_mesh": -0.63, "parting_C4–H7_Å": 2.69, "bonded": "C to 1 Si and 1 Ta; N to 1 Si and 1 Ta; C to 1 Ta; H to 1 Si"}}, "at_the_top": {"bonds_to_the_slab_Å": {"C1–Si(s)": [1.9], "C1–Ta(s)": [2.3], "N3–Si(s)": [1.91], "N3–Ta(s)": [2.36], "C4–Ta(s)": [2.47], "H7–Ta(s)": [1.93]}, "own_bonds_Å": {"C1–H2": 1.1, "C1–N3": 1.46, "N3–C4": 1.4, "C4–H5": 1.09, "C4–H6": 1.09}, "bader_charge_e": -1.81, "bader_charges_e": {"C1": -0.67, "H2": 0.05, "N3": -1.35, "C4": 0.25, "H5": 0.07, "H6": 0.07, "H7": -0.21}, "work_function_eV": {"clean": 4.94, "with_it": 4.47}, "d_band_centre_of_the_bonded_atoms_when_clean_eV": 0.62, "largest_move_of_a_slab_atom_Å": 0.2, "wavenumbers_cm-1": "946i 224 273 317 369 411 477 496 623 685 832 896 1011 1121 1196 1210 1397 1466 2989 2999 3082", "structure_Å": "C1 0.00 0.00 0.92; H2 0.35 -0.12 1.96; N3 -0.70 1.27 0.72; C4 -0.27 2.44 1.36; H5 0.56 2.32 2.06; H6 -1.08 3.10 1.69; H7 0.38 3.62 0.51; Ta(s) 1.56 -0.27 -0.75; Si(s) -0.90 -1.43 0.06; Ta(s) 0.19 2.53 -1.07; Si(s) -2.31 1.39 -0.29"}}, "doubts": ["Some of these results are doubtful; see the notes after them."], "notes_on_the_results": {"doubts": ["CH2NCH* moves an atom of the slab by 1.05 Å, so it doesn't simply lie on the face as that was cut."]}, "run_times": ["a search for a fragment's poses with the learned potential PET-MAD (94 atoms): 644 s on 16 vCPUs (AMD EPYC).", "a search for a step's saddles with the learned potential PET-MAD (94 atoms): 498 s on 16 vCPUs (AMD EPYC).", "rev-vdW-DF2 search for a saddle and its ends in our DFT code, with the learned potential PET-MAD choosing the steps, 2 runs (94 atoms): 627 to 728 s each on 16 vCPUs (AMD EPYC).", "rev-vdW-DF2 relaxation of a slab in our DFT code (87 atoms): 36 s on 16 vCPUs (AMD EPYC).", "rev-vdW-DF2 single point on a slab in our DFT code, with a search for lower electronic states, 3 runs (87 to 94 atoms): 24 to 328 s each on 16 vCPUs (AMD EPYC).", "r²SCAN+rVV10 single point on a slab in our DFT code, with a search for lower electronic states, 2 runs (87 to 94 atoms): 135 to 350 s each on 16 vCPUs (AMD EPYC, Intel Xeon).", "optB88-vdW single point on a slab in our DFT code, with a search for lower electronic states, 2 runs (87 to 94 atoms): 43 to 95 s each on 16 vCPUs (AMD EPYC).", "RPBE single point on a slab in our DFT code, with a search for lower electronic states, 2 runs (87 to 94 atoms): 48 to 63 s each on 16 vCPUs (AMD EPYC).", "searches for saddles and their ends with a learned potential, and not DFT (94 atoms): 7 s on one shared H100.", "rev-vdW-DF2 force constants of an adsorbate by finite differences in our DFT code, 2 runs (94 atoms): 423 to 470 s each on 16 vCPUs (AMD EPYC)."]}